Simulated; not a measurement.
{"material": "amorphous Si₀.₈La₀.₂O₁.₉ on GaN", "family": "amorphous insulators on GaN and silicon carbide", "design": {"channel": "GaN", "host": "Si", "guest": "La", "share": 0.2, "nitrogen": 0}, "what": "one cell of amorphous Si₀.₈La₀.₂O₁.₉", "formula": "La8O76Si32", "method": "Quenched from the melt with the learned potential PET-MAD, which also gave the vibrations, and relaxed with its cell in r²SCAN (our DFT code). The gap with vibrations is from one snapshot, so its difference from the gap at rest is noisy. A gap is at Γ. It passes over one filled level for every 20 anions, and up to as many empty ones that are spread over fewer than ten atoms. The optical permittivity is from r²SCAN in VASP.", "check_against_measurements": {"summary": "Barriers for holes were compared with 18 photoemission values from three groups, mostly of simple oxides on GaN. A change of insulator within one group's values was 0.63 eV off, against 1.03 eV for predicting no change, but among the metal oxides alone it was hardly better than predicting no change. Barriers for electrons failed the same check (1.6 eV off, no better than no change), and oxynitrides, the interface's own dipole and the other properties are unchecked.", "properties": {"barrier for holes": {"bar": "missed, with an error in a change of 0.63 eV, where 0.5 was allowed and predicting no change gives 1.03", "least_change_taken_as_resolved": "0.65 eV"}}, "failed": {"barrier for electrons": "an error in a change of 1.63 eV, against a bar of 0.50 and 1.60 for predicting no change"}}, "known_limit": "Against 12 measured cases on GaN and SiC, ten of this method's conduction edges were within about 0.8 eV, as often high as low. MgO's was about 3 eV too low, and that of an oxide of Al and Ti 1.5 eV too high. So a change in the barrier for electrons between insulators was no better than predicting none.", "caveats": ["By our own rule, a cell is partly crystallised if its cations' strongest Bragg peak is over half a perfect crystal's. Glassy ones have 0.15 to 0.4 of it, and some lie between.", "The hybrid's gaps of these glasses can miss those of real films by about 2 eV either way. Silica's is 9.9 eV against a measured 8.9 (Afanas'ev and Stesmans, 2000), and MgO's barriers on GaN are 2.3 eV for holes and 0.1 for electrons, against a measured 1.2 and 2.8 (Supardan and colleagues, 2019)."], "quench_ps": 13.8, "partly_crystallised": false, "density_g_cm3": 3.17, "optical_permittivity_zz": 2.537, "gap_ev": {"r2scan": 5.115, "hse06": 6.105, "dielectric_dependent_pbe0": 8.253, "dielectric_dependent_pbe0_with_vibrations": 8.071}, "cations": {"La": {"anions_around": 6.75, "median_bond_angstrom": 2.561}, "Si": {"anions_around": 4.0, "median_bond_angstrom": 1.622}}, "largest_force_left_ev_angstrom": 0.042, "structure_from_learned_potential": {"lattice_angstrom": [[11.876, 0.0, 0.0], [0.0, 11.876, 0.0], [0.0, 0.0, 11.876]], "sites_fractional": [["O", 0.1333, 0.9, 0.7905], ["La", 0.1242, 0.0543, 0.382], ["O", 0.8929, 0.1517, 0.8826], ["O", 0.2734, 0.3622, 0.3971], ["Si", 0.1153, 0.3817, 0.768], ["O", 0.7999, 0.8273, 0.9815], ["Si", 0.8838, 0.4481, 0.1559], ["O", 0.1317, 0.2652, 0.7039], ["Si", 0.6621, 0.8647, 0.4891], ["O", 0.4437, 0.293, 0.5341], ["O", 0.6728, 0.9701, 0.5751], ["Si", 0.6808, 0.5843, 0.1796], ["O", 0.5641, 0.9743, 0.0493], ["Si", 0.3758, 0.0827, 0.2883], ["O", 0.5172, 0.867, 0.2414], ["O", 0.7691, 0.6787, 0.2273], ["Si", 0.4473, 0.8572, 0.817], ["Si", 0.5634, 0.2483, 0.5796], ["O", 0.6559, 0.2022, 0.4899], ["Si", 0.2579, 0.7977, 0.0546], ["O", 0.9928, 0.088, 0.6807], ["O", 0.214, 0.4316, 0.8445], ["O", 0.1905, 0.9119, 0.0853], ["O", 0.8836, 0.5354, 0.8064], ["O", 0.3928, 0.8184, 0.0714], ["Si", 0.9909, 0.8323, 0.423], ["O", 0.3855, 0.9532, 0.8895], ["O", 0.1229, 0.0827, 0.949], ["Si", 0.4283, 0.2697, 0.9069], ["O", 0.7213, 0.9011, 0.3721], ["O", 0.899, 0.6205, 0.6056], ["Si", 0.9433, 0.3511, 0.4937], ["O", 0.5327, 0.8324, 0.4606], ["O", 0.9552, 0.5574, 0.205], ["O", 0.455, 0.4851, 0.4273], ["O", 0.2247, 0.7157, 0.1598], ["O", 0.3561, 0.7527, 0.3473], ["Si", 0.8472, 0.7491, 0.6124], ["Si", 0.4653, 0.9202, 0.1253], ["O", 0.9504, 0.3383, 0.1936], ["O", 0.1882, 0.605, 0.3474], ["Si", 0.4458, 0.8548, 0.3578], ["Si", 0.7406, 0.2256, 0.3868], ["O", 0.564, 0.1917, 0.124], ["La", 0.2629, 0.0619, 0.7913], ["La", 0.944, 0.9597, 0.8055], ["Si", 0.4715, 0.4967, 0.2938], ["O", 0.7289, 0.757, 0.5423], ["O", 0.8823, 0.4504, 0.0157], ["O", 0.9774, 0.9421, 0.0174], ["O", 0.008, 0.3654, 0.8573], ["La", 0.0123, 0.2345, 0.0291], ["O", 0.8389, 0.313, 0.4165], ["O", 0.3024, 0.4706, 0.5875], ["Si", 0.7602, 0.1634, 0.864], ["La", 0.144, 0.4201, 0.2774], ["O", 0.1212, 0.8587, 0.4214], ["O", 0.0659, 0.5592, 0.945], ["O", 0.8143, 0.9523, 0.1755], ["O", 0.9413, 0.8275, 0.5511], ["La", 0.702, 0.6966, 0.8761], ["Si", 0.9252, 0.5084, 0.6764], ["O", 0.795, 0.1094, 0.3391], ["Si", 0.5829, 0.1074, 0.0211], ["Si", 0.5452, 0.2562, 0.2395], ["O", 0.5804, 0.5742, 0.2699], ["O", 0.4261, 0.3547, 0.011], ["O", 0.3114, 0.225, 0.8606], ["O", 0.7126, 0.1178, 0.9836], ["O", 0.3391, 0.8134, 0.7393], ["O", 0.6355, 0.6082, 0.0544], ["O", 0.6676, 0.283, 0.2898], ["O", 0.7218, 0.0689, 0.767], ["Si", 0.2831, 0.6642, 0.2712], ["Si", 0.6166, 0.0257, 0.6872], ["O", 0.016, 0.2334, 0.512], ["O", 0.9469, 0.7751, 0.1485], ["O", 0.159, 0.6913, 0.7156], ["O", 0.5395, 0.1353, 0.6571], ["O", 0.947, 0.718, 0.3614], ["Si", 0.8764, 0.8725, 0.0815], ["O", 0.9353, 0.9451, 0.3613], ["Si", 0.097, 0.0042, 0.0582], ["La", 0.1731, 0.6003, 0.5504], ["O", 0.5145, 0.7481, 0.8659], ["Si", 0.9588, 0.4848, 0.9104], ["O", 0.2884, 0.5583, 0.0067], ["Si", 0.2116, 0.7871, 0.7929], ["O", 0.2583, 0.1445, 0.2959], ["O", 0.6413, 0.5068, 0.8178], ["O", 0.0625, 0.4815, 0.6855], ["O", 0.883, 0.3967, 0.612], ["Si", 0.3648, 0.3987, 0.4906], ["O", 0.6282, 0.3495, 0.6451], ["O", 0.479, 0.1665, 0.3183], ["Si", 0.8119, 0.9787, 0.3088], ["O", 0.2282, 0.7579, 0.9285], ["O", 0.4816, 0.3757, 0.2319], ["O", 0.3886, 0.0266, 0.1637], ["O", 0.5079, 0.1565, 0.9198], ["Si", 0.6243, 0.3783, 0.7787], ["O", 0.8302, 0.7905, 0.7392], ["O", 0.1823, 0.0988, 0.569], ["La", 0.4657, 0.5306, 0.9574], ["O", 0.3656, 0.5597, 0.2323], ["O", 0.0632, 0.0852, 0.1618], ["Si", 0.1843, 0.4847, 0.9718], ["O", 0.7139, 0.2891, 0.8366], ["O", 0.0261, 0.4437, 0.442], ["O", 0.7535, 0.4672, 0.1854], ["Si", 0.9053, 0.6816, 0.2371], ["O", 0.4939, 0.3505, 0.813], ["O", 0.1438, 0.3891, 0.0614], ["Si", 0.0783, 0.1692, 0.6181], ["O", 0.3774, 0.9738, 0.3765], ["O", 0.5433, 0.9253, 0.7407]]}, "structure_after_r2scan": {"lattice_angstrom": [[12.088, 0.225, -0.149], [0.225, 11.767, -0.183], [-0.149, -0.183, 11.89]], "sites_fractional": [["O", 0.1235, 0.8785, 0.7936], ["La", 0.1396, 0.0179, 0.3557], ["O", 0.8884, 0.1439, 0.8775], ["O", 0.296, 0.3636, 0.3839], ["Si", 0.1122, 0.3789, 0.7592], ["O", 0.7982, 0.8028, 0.0068], ["Si", 0.8942, 0.447, 0.1559], ["O", 0.1345, 0.2694, 0.6799], ["Si", 0.6551, 0.8725, 0.4836], ["O", 0.4592, 0.3045, 0.5287], ["O", 0.6626, 0.9751, 0.576], ["Si", 0.693, 0.5875, 0.191], ["O", 0.5647, 0.9721, 0.0517], ["Si", 0.3597, 0.1064, 0.2683], ["O", 0.5082, 0.8824, 0.237], ["O", 0.7813, 0.682, 0.2323], ["Si", 0.4422, 0.8749, 0.8172], ["Si", 0.5739, 0.2629, 0.5868], ["O", 0.674, 0.2194, 0.5056], ["Si", 0.2631, 0.7918, 0.0485], ["O", 0.0332, 0.0801, 0.6917], ["O", 0.2103, 0.4165, 0.8428], ["O", 0.1862, 0.9038, 0.0796], ["O", 0.8826, 0.5365, 0.8079], ["O", 0.3922, 0.8215, 0.0684], ["Si", 0.982, 0.8315, 0.4448], ["O", 0.3772, 0.9645, 0.8983], ["O", 0.1082, 0.0682, 0.9443], ["Si", 0.4247, 0.2492, 0.9015], ["O", 0.7216, 0.9081, 0.3741], ["O", 0.8929, 0.6294, 0.6101], ["Si", 0.938, 0.3522, 0.4899], ["O", 0.5258, 0.8518, 0.4506], ["O", 0.9641, 0.5543, 0.2104], ["O", 0.4667, 0.4908, 0.4225], ["O", 0.2333, 0.7124, 0.152], ["O", 0.3448, 0.7761, 0.3407], ["Si", 0.8296, 0.7553, 0.6185], ["Si", 0.4589, 0.9293, 0.1166], ["O", 0.9585, 0.3325, 0.1905], ["O", 0.212, 0.5942, 0.334], ["Si", 0.4367, 0.8738, 0.3487], ["Si", 0.741, 0.2358, 0.3922], ["O", 0.5795, 0.1941, 0.1223], ["La", 0.241, 0.0481, 0.7845], ["La", 0.9443, 0.9552, 0.7964], ["Si", 0.4949, 0.5123, 0.2957], ["O", 0.7183, 0.7606, 0.5376], ["O", 0.8928, 0.4465, 0.015], ["O", 0.9707, 0.9247, 0.0136], ["O", 0.0079, 0.3593, 0.8468], ["La", 0.0086, 0.2297, 0.0221], ["O", 0.8352, 0.3286, 0.4043], ["O", 0.3102, 0.4822, 0.5735], ["Si", 0.7563, 0.1542, 0.8686], ["La", 0.153, 0.3934, 0.2743], ["O", 0.1121, 0.8392, 0.4516], ["O", 0.0681, 0.5513, 0.9451], ["O", 0.8216, 0.9538, 0.1833], ["O", 0.9209, 0.8389, 0.5666], ["La", 0.6881, 0.6948, 0.8923], ["Si", 0.9232, 0.5157, 0.6767], ["O", 0.793, 0.1152, 0.3441], ["Si", 0.5909, 0.1014, 0.0211], ["Si", 0.5433, 0.2663, 0.2311], ["O", 0.6097, 0.576, 0.2941], ["O", 0.3992, 0.3154, 0.0179], ["O", 0.3237, 0.2058, 0.8275], ["O", 0.7189, 0.1026, 0.9864], ["O", 0.3327, 0.8316, 0.7392], ["O", 0.6292, 0.6105, 0.0744], ["O", 0.6529, 0.2877, 0.3043], ["O", 0.717, 0.0615, 0.7695], ["Si", 0.2943, 0.6683, 0.2654], ["Si", 0.6084, 0.0329, 0.6884], ["O", 0.9825, 0.2237, 0.5208], ["O", 0.9587, 0.7771, 0.1692], ["O", 0.1828, 0.6767, 0.7063], ["O", 0.5467, 0.1528, 0.6594], ["O", 0.9463, 0.7133, 0.379], ["Si", 0.8799, 0.8635, 0.0924], ["O", 0.9355, 0.9443, 0.3746], ["Si", 0.0858, 0.9908, 0.0517], ["La", 0.1659, 0.5967, 0.5358], ["O", 0.5181, 0.7709, 0.8625], ["Si", 0.9613, 0.4809, 0.9078], ["O", 0.2874, 0.5382, 0.014], ["Si", 0.2183, 0.7769, 0.7892], ["O", 0.2379, 0.1609, 0.2761], ["O", 0.634, 0.5026, 0.855], ["O", 0.0584, 0.4867, 0.6864], ["O", 0.8796, 0.4085, 0.6047], ["Si", 0.3784, 0.4079, 0.482], ["O", 0.6228, 0.3649, 0.6661], ["O", 0.4576, 0.1928, 0.2976], ["Si", 0.8137, 0.9819, 0.3167], ["O", 0.2429, 0.7444, 0.9219], ["O", 0.4994, 0.3982, 0.21], ["O", 0.3811, 0.0416, 0.147], ["O", 0.5185, 0.1456, 0.9156], ["Si", 0.619, 0.378, 0.8017], ["O", 0.8102, 0.7949, 0.7461], ["O", 0.1681, 0.101, 0.5271], ["La", 0.4663, 0.4925, 0.0066], ["O", 0.4025, 0.5889, 0.2269], ["O", 0.0545, 0.0728, 0.1575], ["Si", 0.1843, 0.4702, 0.9712], ["O", 0.7087, 0.2829, 0.8519], ["O", 0.0341, 0.4267, 0.4418], ["O", 0.7661, 0.4667, 0.1842], ["Si", 0.9143, 0.6808, 0.2487], ["O", 0.4937, 0.3489, 0.8383], ["O", 0.143, 0.3757, 0.057], ["Si", 0.0766, 0.1662, 0.6026], ["O", 0.3639, 0.9969, 0.3587], ["O", 0.5215, 0.9472, 0.7345]]}, "run_times": ["r²SCAN and HSE06 on the channel's crystal in our DFT code (4 atoms): 11 s on 16 vCPUs (Intel Xeon).", "melt, quench and vibrations of the glass with PET-MAD, 6 runs (116 atoms): 2,178 to 2,872 s each on 4 vCPUs (AMD EPYC).", "r²SCAN relaxation of the glass in our DFT code, 6 runs (116 atoms): 149 to 492 s each on 16 vCPUs (AMD EPYC).", "levels of the glass in our DFT code, once with HSE06 and twice with dielectric-dependent PBE0, 6 runs (116 atoms): 288 to 485 s each on 16 vCPUs (AMD EPYC, Intel Xeon).", "melt and quench of the insulator on the channel with PET-MAD, 10 runs (293 atoms): 665 to 2,904 s each on 16 vCPUs (AMD EPYC, Intel Xeon).", "r²SCAN relaxation of the stack in our DFT code, 10 runs (383 atoms): 423 to 1,124 s each on 16 vCPUs (Intel Xeon)."]}